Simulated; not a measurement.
{"formula": "Sc4Cr2Al3C3", "space_group": "C2/c", "property": "relaxed structure and formation energy", "method": {"name": "r²SCAN", "program": "dft", "known_error": "On magnetic metals in our tests, it missed measured formation enthalpies by 0.08 eV per atom and volumes by 2% on average. Its competing phases and elements may have used any of our builds. Put on one zero, their energies agreed within 0.13 meV per atom in nine of ten, but about one magnetic run in fifty ended in another state."}, "notes": ["A learned potential took the relaxation's first steps, and DFT finished it. No distortion of lower symmetry was looked for, except any that an order of spins or orbitals brings, so the crystal may be unstable against one.", "The hull is built from a list of measured and predicted phases of these elements, in the same method. Most of those were relaxed by a learned potential and then loosely by DFT, which in a few left the potential's cell as it was.", "In our tests the cohesive energies of 22 transition metals missed by 0.4 eV per atom on average, and a compound carries its elements' errors in proportion.", "The states at the Fermi level are averaged over about 0.1 eV.", "A label such as Sc1 counts that element's sites, in the structure's order.", "Our list of phases has no other structure of this formula, so none was compared.", "r²SCAN puts the magnetic metals Cr, Fe and Co too low in energy beside many of their compounds, so one that has been made can seem unstable, most of all where that element is among its competing phases. In our tests, the formation energies of CoSb, Co₂P, Zr₂Co, HfCo₂, FeGe, FeSi and Cr₃Si lay about 0.1 to 0.2 eV per atom above measured ones, but those of Pt's alloys with Cr or Fe (CrPt₃, FePt, FePt₃ and Fe₃Pt) lay about as far below.", "r²SCAN can give a metal moments that are too large, or that the real one lacks, and can choose the wrong order."], "structure": {"cell": {"a": 9.437, "b": 5.5, "c": 14.023, "beta": 103.43}, "sites": [["Sc", "8f", 0.1141, 0.0728, 0.0927], ["Sc", "8f", 0.2136, 0.0904, 0.4073], ["Cr", "8f", 0.0635, 0.4112, 0.9285], ["Al", "4e", 0, 0.8581, 0.25], ["Al", "8f", 0.1398, 0.444, 0.2477], ["C", "4c", 0.25, 0.25, 0], ["C", "8f", 0.0761, 0.2715, 0.4999]], "relaxed_in": "r²SCAN", "before_relaxation": {"source": "a calculated one from the Open Quantum Materials Database", "space_group": "C2/c", "cell": {"a": 9.431, "b": 5.51, "c": 13.932, "beta": 103.56}, "sites": [["Sc", "8f", 0.1156, 0.0729, 0.0933], ["Sc", "8f", 0.2129, 0.0883, 0.4066], ["Cr", "8f", 0.064, 0.4124, 0.9304], ["Al", "4e", 0, 0.8542, 0.25], ["Al", "8f", 0.139, 0.4415, 0.2473], ["C", "4c", 0.25, 0.25, 0], ["C", "8f", 0.0755, 0.2729, 0.5]]}}, "values": {"formation_energy_eV_per_atom": -0.41, "energy_above_hull_meV_per_atom": 126, "cohesive_energy_eV_per_atom": 5.14, "band_gap_eV": 0.0, "states_at_fermi_level_per_eV_per_atom": 0.35, "unenhanced_sommerfeld_coefficient_mJ_per_K2_per_mol_of_atoms": 0.83, "density_g_per_cm3": 3.76, "volume_Å3_per_atom": 14.75, "magnetic_order": "antiferromagnetic", "kind_of_order_is_decided_in_this_method": true, "net_moment_μB_per_formula_unit": 0.0, "dimensions_of_bonding": 3, "is_polar": false, "nearest_neighbours_Å": {"Cr–C": 1.99, "Sc–C": 2.24, "Al–Al": 2.64}, "neighbours": {"Sc1 and Sc2": "3 C at 2.24 to 2.28 Å, 4 Cr at 2.91 to 3.27 Å, 3 Al at 2.91 to 2.95 Å and 5 Sc at 3.07 to 3.28 Å", "Cr": "3 C (1 at 1.99, 1 at 2.00 and 1 at 2.02 Å), 1 Cr at 2.75 Å, 3 Al (1 at 2.85, 1 at 2.87 and 1 at 2.90 Å) and 8 Sc at 2.91 to 3.27 Å", "Al1 and Al2": "2 Al at 2.64 to 2.65 Å, 2 Cr at 2.85 to 2.90 Å and 4 Sc at 2.91 to 2.95 Å", "C1": "2 Cr at 2.02 Å (180° apart) and 4 Sc (2 at 2.25 and 2 at 2.26 Å) [CCr₂Sc₄ octahedron, angles 85 to 95°]", "C2": "2 Cr at 1.99 and 2.00 Å (87° apart) and 4 Sc (2 at 2.24, 1 at 2.27 and 1 at 2.28 Å) [CCr₂Sc₄ octahedron, angles 86 to 101°]"}, "lowest_mixture_of_other_formulas": [{"formula": "Sc2Cr4Al3C3", "space_group": "C2/m", "share_of_atoms": 0.429, "formation_energy_eV_per_atom": -0.408, "structure_is_from": "our own calculations"}, {"formula": "Sc5Al3C4", "space_group": "P4/mbm", "share_of_atoms": 0.286, "formation_energy_eV_per_atom": -0.649, "structure_is_by_analogy": true}, {"formula": "Sc3AlC", "space_group": "Pm-3m", "share_of_atoms": 0.238, "formation_energy_eV_per_atom": -0.695, "structure_is_from": "the Materials Project"}, {"formula": "CrAl", "space_group": "Pm-3m", "share_of_atoms": 0.048, "formation_energy_eV_per_atom": -0.232, "structure_is_by_analogy": true}], "energy_above_that_mixture_meV_per_atom": 126}, "notes_on_the_results": {"notes": ["Through its 3 C, each Sc shares edges with 2 Sc and 1 Cr, and corners with 5 Sc (Sc–C–Sc 87 to 180°) and 4 Cr. Through its 3 C, Cr shares edges with 2 Sc and 1 Cr, and corners with 8 Sc and 1 Cr (Cr–C–Cr 180°). That count leaves out Al.", "The formation energy is relative to hcp Sc (ferromagnetic in r²SCAN, unlike the real metal; the moments lower that metal by about 40 meV per Sc atom), antiferromagnetic bcc Cr, fcc Al and graphite."]}, "run_times": {"relaxation_and_ground_state": ["The learned potential PET-OMat, first guess at the structure, which DFT may not use (24 atoms): 7 s on 4 vCPUs (AMD EPYC).", "r²SCAN single point (24 atoms, 30 k-points, spin-polarised): 80 s on 4 vCPUs (Intel Xeon).", "r²SCAN single point, 27 runs: from 10 s (24 atoms, 90 k-points, light settings) to 2.8 min (48 atoms, 144 k-points, spin-polarised) on 16 vCPUs, summing to 25 min.", "r²SCAN relaxation, 8 runs (spin-polarised): from 57 s (48 atoms, 48 k-points, 7 steps) to 2.5 min (48 atoms, 144 k-points, 3 steps) on 16 vCPUs (Intel Xeon), summing to 12 min.", "r²SCAN single point with band energies (48 atoms, 144 k-points, bands at 112 k-points, spin-polarised): 6.2 min on 16 vCPUs (Intel Xeon).", "Together these used 12 vCPU-hours."]}}